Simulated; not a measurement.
{"formula": "Na3In(PO4)2", "space_group": "C2/m", "property": "orbital make-up of the electronic states", "method": {"name": "r²SCAN, with Löwdin's projections of the states", "program": "our DFT code", "known_error": "In our tests on 61 crystals, our DFT code and VASP agreed within 0.05 eV on a centre and 1 point on a share nine times in ten, but another choice of orbitals often changes a share by 10 to 60% of itself, and typically moves a centre by 0.1 eV, or by 0.3 for an early metal's d and 0.7 for a metal's p."}, "notes": ["Our DFT code projects the states on free atoms' orbitals, made orthogonal by Löwdin's method, and our own script averages over energy, so counts and shares are approximate.", "A shell's centre is the mean energy of the middle 80% of its filled states, over all its element's atoms, and its marks are the means around their 10% and 90% points. Its count includes its share of the bonds, so a formally empty shell has one too.", "What a shell has below the lowest energy that is counted, as in the 2s bands of N, O and F, is left out, so its count can be short.", "Energies are from the valence-band top, and states are counted down to −12 eV, or −17 for In 5s. A shell may have gaps between its marks, so its centre is a mean and needn't be a level. Weight in a distant band can pull a mark far out, and the centre too.", "The shares of the highest filled and the lowest empty state are means over any states that are degenerate with them. Those within 0.3 eV can differ, since a flatter band nearby can outweigh that state.", "These states are calculated without spin–orbit coupling, which would split In 5p.", "The remaining notes are on the crystal's structure and ground state.", "The gap in r²SCAN is typically 20 to 30% too narrow, by our tests."], "caution": "Some of these results are doubtful; see the notes after them.", "values": {"filled_shells": {"In 5s": {"electrons_per_atom": 0.5, "centre_eV": -6.35, "lower_mark_eV": -8.4, "upper_mark_eV": -2.8}, "In 5p": {"electrons_per_atom": 0.8, "centre_eV": -4.86, "lower_mark_eV": -7.6, "upper_mark_eV": -2.2}, "P 3p": {"electrons_per_atom": 1.1, "centre_eV": -4.92, "lower_mark_eV": -6.1, "upper_mark_eV": -2.8}, "O 2p": {"electrons_per_atom": 5.1, "centre_eV": -2.66, "lower_mark_eV": -6.0, "upper_mark_eV": -0.6}}, "shares_within_0.3_eV_of_the_valence_band_top_percent": {"O 2p": 98, "the rest": 2}, "shares_within_0.3_eV_of_the_conduction_band_bottom_percent": {"In 5s": 31, "O 2p": 10, "P 3p": 2, "the rest": 57}, "shares_of_the_highest_filled_state_percent": {"O 2p": 99, "the rest": 1}, "shares_of_the_lowest_empty_state_percent": {"In 5s": 29, "O 2p": 7, "P 3p": 1, "the rest": 62}}, "structure": {"cell": {"a": 8.635, "b": 5.466, "c": 7.023, "beta": 90.14}, "sites": [["Na", "2a", 0, 0, 0], ["Na", "4i", 0.3104, 0, 0.7854], ["In", "2c", 0, 0, 0.5], ["P", "4i", 0.3469, 0, 0.2775], ["O", "4i", 0.2454, 0, 0.4571], ["O", "4i", 0.2493, 0, 0.099], ["O", "8j", 0.0452, 0.2701, 0.7213]], "relaxed_in": "r²SCAN", "starting_structure": "a calculated one from the Materials Project"}, "ground_state": {"method": "r²SCAN", "program": "our DFT code", "energy_above_hull_meV_per_atom": 0, "magnetic_order": "none"}, "notes_on_the_results": {"notes": ["The rest of the states lies in shells that aren't named, such as most elements' outer s, or in no orbital, as between the atoms. At the conduction-band bottom it is so large that the named shells are a poor description. Most metals' empty p shells aren't projected on, so their neighbours' counts and shares take in part of that weight."]}, "run_times": {"this_property": ["Our DFT code, r²SCAN single point with density of states (14 atoms, 144 k-points, 1,152-point k-mesh for the density of states): 21 s on 16 vCPUs (AMD EPYC)."]}}